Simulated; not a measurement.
{"film": "amorphous In–Ga–Zn oxide (In:Ga:Zn = 4:2:3)", "defect": "one or two trapped holes", "series": "Trapped holes in amorphous In–Ga–Zn oxide (In:Ga:Zn = 4:2:3), from site to site", "method": "Plane-wave PAW DFT in our DFT code, at the one k-point (¼, ¼, ¼) and at the film's own fixed lattice. r²SCAN found the structures, with the middle of a smooth cutoff at 330 eV in the searches and then at 540 eV. HSE06, DD-PBE0 and HISS are single points at those structures, at 510 eV. DD-PBE0 has 1/ε∞ = 0.267 of exact exchange, by the film's calculated ε∞, and HISS is a double range-separated hybrid. An even number of electrons was relaxed without spin, and then tested for a lower magnetic state in r²SCAN, but not in the hybrids. \"HSE06, relaxed\" is no single point, but has each structure converged again in HSE06. At each charge DFT relaxed starting structures about the site. Where a first round of those gave a form of the wanted sort, with an even number of electrons, a learned potential proposed more. The lowest form of that sort was taken, which needn't be the lowest in the cell. Where hops were searched, it then settled, step by step, into any lower minimum that it reaches with its charge kept, either over less than 0.2 eV or, if that minimum is no hop away, by a way no higher than its lowest hop. The film wasn't annealed about it. No atom comes or goes, and charge 0 is the perfect film. At +2 two O are bonded, as a peroxide. The first starts lay within about 3.5 Å of the chosen O, and were followed wherever they relaxed to. At +1 one hole is trapped, within 4.2 Å of the chosen O, and may lie on other atoms. A single hole counts as trapped if two atoms have at least 0.45 of its spin in r²SCAN, by Hirshfeld's moments. r²SCAN tends to spread a hole, and to distort the film too little about it. It may find none where a hybrid would, and the hybrids' single points may bind one too weakly. That, or a missed form, would make the correlation energy U too low. So a hole was also relaxed in HSE06 directly, with the metals pushed back from one O near the defect, and the spin set there. It began from r²SCAN's lowest minimum, or from the form with no hole, and r²SCAN's starts may include its result. In \"HSE06, relaxed\", levels and comparisons between sites take the lower of the two forms, unless that hole went over 4.2 Å away. Where it's over 0.1 eV the lower, those comparisons leave out the other methods' values that involve this charge, as a film's means always do. They leave out those values in every method where HSE06's hole didn't stay at the defect, and r²SCAN's lies over 0.2 eV above one that spread or went elsewhere. A formation energy has the Fermi level at the same method's conduction edge and has Kumagai and Oba's correction for a charge's images. A level (q/q′) is the Fermi level at which those charges' lowest forms tie. Unless they say otherwise, levels are counted from the same method's conduction edge in the perfect cell, with its atoms at rest, so a positive one is in the band. The valence edge is that cell's highest filled level, and a level under it means that the holes would rather be in the band. Two charges' forms may lie at different places, and what is calculated from both then includes the energy of that move. The edges are from a 2×2×2 mesh through Γ. Electrons that spread over more than a quarter of the atoms are the band's, and give no value. Atoms' charges and spins, lengths and harmonic wavenumbers are r²SCAN's, the last with all but the defect's own atoms held. A free energy adds the ideal gases, those atoms' modes and an O₂'s spin states, less the chosen O's three modes for each O of the film that those atoms include or replace, and no other change in the film's vibrations or edges. To see whether the glass itself had relaxed, each of r²SCAN's forms was undone and relaxed, which can miss a gain. A form one hop away wasn't, and may include one. It's the end of a hop that was recorded, and others may end lower. In, Ga and Zn count as bonded to O, F or N within 2.65, 2.35 and 2.5 Å, and to Cl within 0.35 more. Two anions are bonded within 2.1 Å, or 2.3 with Cl. A metal's count of O leaves out an added O₂. Its bond to O is broken or made if it passes that length by 0.15 Å on both sides. Coordinates are in Å from the middle of the defect's anions, or from the O that has most of a lone hole, as are a form's distances to the chosen site and to other forms. The film's change leaves out any atom that is added or taken out, with its bonds.", "film's_making": "The film is modelled by 6 cubic, periodic and stoichiometric cells of 168 atoms, with no surface and no hydrogen of their own. A learned potential cooled each from a melt, at 10 K/ps from 1,900 to 700 K, at no pressure. 2 more of this film's cells were dropped for beginning to crystallise. r²SCAN relaxed the cells to zero pressure, though a cube keeps a shear stress of about 1 GPa, and aged them: it put a vacancy (neutral, and +2) or a proton at each O, or a hydride beside each metal atom, relaxed, undid that and relaxed again, and kept any form that was over 0.04 eV lower with no O–O or metal–metal bond. A wider search can still find lower ones. A sputtered or ALD film isn't made so, and its structure may differ.", "known_errors": "At 30 sites of ten such defects in three compositions, r²SCAN's search was repeated with up to twice the starts and other random shakes. Of their 55 forms, 51 kept their energy within 0.05 eV. The other four differed by 0.3 to 0.5 eV (20 to 35% of r²SCAN's mean gap), two each way, so a search can miss a lower form. In cells four times as large, relaxed again in r²SCAN at the lower cutoff and with no new search, 55 formation energies moved by 0.13 eV, and 39 levels by 0.12 (root mean squares; both about 9% of that gap). Those of charged added O, of two holes and of two trapped electrons moved by up to 0.5. One lone hole spread further there. At the same structures, 16 r²SCAN levels differed in VASP by 0.04 eV, and 47 formation energies by 0.08 (root mean squares; 3 and 6% of that gap). From each method's conduction edge, 27 two-electron levels of added O, and of N, F or Cl in an O's place, lay on average 0.60 eV higher in r²SCAN than in the RPA with G₀W₀'s edge, and 0.42 higher in HSE06 (20 and 14% of G₀W₀'s gap). DD-PBE0's and HISS's differed from the RPA's by 2 and 4% of it (root mean squares).", "lab_check": "No energy or level of this defect in an amorphous film was compared with a measurement, so those and their trends with composition are unchecked. We found no sound measured energy of a peroxide of In, Ga or Zn. In crystals, the enthalpies of making Li₂O₂, SrO₂ and BaO₂ from their metals' oxides and O₂ were compared with measured ones, at 298 K and with r²SCAN's harmonic modes. HSE06's were too high by 0.29 eV for each added O (a root mean square; 49% of their size), which misses our bar of 0.2 eV, DD-PBE0's by 49%, HISS's by 41% and r²SCAN's by 27%. HSE06's changes between metals were off by 17% of the measured changes, within our bar of 50%. In crystalline β-Ga₂O₃ a spin resonance is put down to a hole that traps itself on one O, though that is disputed. r²SCAN's search found none there, which is a miss. HSE06's direct relaxation was added after that, and so doesn't count, but traps one, with its level 0.14 eV (3% of the gap) over the valence edge. HSE06's gap of amorphous InGaZnO₄ is 21% under measured ones, and DD-PBE0's and HISS's are 8 to 9% over.", "cell": {"atoms": "In32 Ga16 Zn24 O96", "side_Å": 12.83, "film's_density_g/cm³": 6.04}, "site": "cell 1, site 127, an O that was chosen for having the largest share of its cell's highest filled level in r²SCAN", "that_O_in_the_perfect_film": {"its_metals_(and_how_many_O_each_has)": "Zn at 1.93 Å (4 O), Zn at 2.02 Å (4 O), In at 2.06 Å (5 O)", "Bader_charge_e": -1.28, "electron's_potential_energy_over_the_mean_at_O_eV": 0.63, "atoms_within_3.5_Å_of_it_xyz": "O 0.00 0.00 0.00; Zn 1.88 -0.38 0.16; Zn -1.50 0.01 -1.35; In -0.53 1.58 1.21; O -1.85 0.11 2.17; O -0.52 1.02 -2.63; O -0.20 -2.84 0.61; In 0.45 -2.55 -1.61; O 2.25 -1.91 -0.96; O -1.51 -1.92 -2.06; O 1.35 2.38 1.75; O -1.45 2.95 -0.16; In -1.39 -1.98 2.26; O 2.49 -1.45 1.79; O 3.26 0.96 -0.13; O -3.32 0.63 -0.62"}, "cell's_gap_eV": {"r²SCAN": 1.17, "HSE06": 2.24, "DD-PBE0": 3.1, "HISS": 3.19, "HSE06, relaxed": 2.29}, "calculated_static_permittivity_in_the_correction": 13.1, "charges": [{"charge": "+2", "starting_structures": "52, of which 3 shared their charge with a band, or had no bond to hold it", "it_is": "a peroxide ion", "bonds": ["O–O at 1.511 Å"], "its_anions": [{"atom": "O", "its_metals_(and_how_many_O_each_has)": "Zn at 2.14 Å (4 O), In at 2.23 Å (5 O)", "Bader_charge_e": -0.69}, {"atom": "O", "its_metals_(and_how_many_O_each_has)": "Zn at 2.05 Å (4 O), Zn at 2.09 Å (4 O), In at 2.36 Å (5 O)", "Bader_charge_e": -0.73}], "from_the_chosen_site_Å": 1.35, "film's_change": {"furthest_move": "Zn by 0.85 Å", "move_over_0.5_Å": "1 Zn and 2 O", "bonds_made": "1 Zn–O"}, "atoms_within_3.5_Å_xyz": "O 0.15 -0.29 0.68; O -0.15 0.29 -0.68; Zn -1.99 -0.59 -0.84; Zn 1.15 -0.38 -2.16; In -0.50 1.01 2.37; Zn 2.09 -1.00 1.28; In -0.41 2.63 -0.78; O -1.44 2.40 1.12; O -1.54 -2.51 -0.94; O 1.35 2.89 0.21; In 0.42 -3.15 -0.43; O 2.24 -2.50 0.16; O -3.36 0.03 0.50; O 1.05 -2.27 -2.36; O 2.93 0.37 -1.86", "its_own_atoms'_wavenumbers_cm⁻¹": [802, 428, 372, 337, 234, 205], "formation_energy_eV": {"r²SCAN": 2.48, "HSE06": 2.86, "DD-PBE0": 3.62, "HISS": 3.89, "HSE06, relaxed": 2.89}, "of_which_the_images'_correction_in_r²SCAN_eV": 0.44}, {"charge": "+1", "starting_structures": "11", "atoms_with_at_least_0.1_of_the_hole's_spin": [{"atom": "O", "its_metals_(and_how_many_O_each_has)": "Zn at 1.99 Å (4 O), Zn at 2.14 Å (4 O), In at 2.14 Å (5 O)", "Bader_charge_e": -0.98, "spin": 0.52}, {"atom": "O", "its_metals_(and_how_many_O_each_has)": "Zn at 1.93 Å (4 O), Zn at 1.93 Å (4 O), In at 2.10 Å (5 O)", "Bader_charge_e": -1.07, "spin": 0.38, "from_the_first_Å": 2.35}], "from_the_chosen_site_Å": 0.18, "film's_change": {"furthest_move": "O by 0.41 Å"}, "atoms_within_3.5_Å_xyz": "O 0.00 0.00 0.00; Zn 1.92 -0.45 0.31; Zn -1.70 -0.08 -1.29; In -0.56 1.56 1.36; O -0.31 0.96 -2.12; O -1.80 0.03 2.27; O -0.23 -2.86 0.78; In 0.42 -2.61 -1.46; O 2.21 -1.95 -0.83; O -1.55 -1.97 -1.90; O -1.48 2.91 0.03; O 1.33 2.29 1.92; O 3.25 0.92 0.04; Zn 1.06 0.20 -3.25; O -3.37 0.57 -0.47; O 2.43 -1.49 1.95", "formation_energy_eV": {"r²SCAN": 1.15, "HSE06": 1.56, "DD-PBE0": 1.94, "HISS": 2.15, "HSE06, relaxed": 1.57}, "of_which_the_images'_correction_in_r²SCAN_eV": 0.12, "the_hole_as_it_relaxed_in_HSE06_directly,_with_that_method's_lengths_and_spins": {"atoms_with_at_least_0.1_of_the_hole's_spin": [{"atom": "O", "its_metals_(and_how_many_O_each_has)": "Zn at 2.02 Å (4 O), In at 2.15 Å (5 O), Zn at 2.22 Å (4 O)", "spin": 0.64}, {"atom": "O", "its_metals_(and_how_many_O_each_has)": "Zn at 1.91 Å (4 O), Zn at 1.93 Å (4 O), In at 2.07 Å (5 O)", "spin": 0.3, "from_the_first_Å": 2.3}], "from_the_chosen_site_Å": 0.17, "from_the_other_charges'_forms_Å": {"+2": 1.2}, "film's_change": {"furthest_move": "O by 0.49 Å"}, "formation_energy_eV": {"HSE06, relaxed": 1.57}}}], "between_the_charges'_forms_in_r²SCAN_Å": {"+2 and +1": 1.2}, "levels_from_the_conduction_edge_eV": {"(+2/0)": {"r²SCAN": -1.24, "HSE06": -1.43, "DD-PBE0": -1.81, "HISS": -1.94, "HSE06, relaxed": -1.44}, "(+2/+1)": {"r²SCAN": -1.33, "HSE06": -1.3, "DD-PBE0": -1.67, "HISS": -1.74, "HSE06, relaxed": -1.32}, "(+1/0)": {"r²SCAN": -1.15, "HSE06": -1.56, "DD-PBE0": -1.94, "HISS": -2.15, "HSE06, relaxed": -1.57}}, "those_levels_over_the_valence_edge_eV": {"(+2/0)": {"r²SCAN": -0.07, "HSE06": 0.81, "DD-PBE0": 1.29, "HISS": 1.24, "HSE06, relaxed": 0.85}, "(+2/+1)": {"r²SCAN": -0.16, "HSE06": 0.94, "DD-PBE0": 1.42, "HISS": 1.45, "HSE06, relaxed": 0.98}, "(+1/0)": {"r²SCAN": 0.02, "HSE06": 0.68, "DD-PBE0": 1.15, "HISS": 1.04, "HSE06, relaxed": 0.72}}, "correlation_energy_U,_the_second_electron's_level_less_the_first's_eV": {"r²SCAN": 0.19, "HSE06": -0.25, "DD-PBE0": -0.27, "HISS": -0.41, "HSE06, relaxed": -0.25}, "notes": ["In r²SCAN the level (+2/0) is under the valence edge, so that charge's holes would rather be in the band.", "In r²SCAN the level (+2/+1) is under the valence edge, so that charge's holes would rather be in the band."], "note_on_the_runs": "A run of rough relaxations has up to four, with the time of all and the steps of the longest.", "run_times": ["rough r²SCAN relaxations of a search, in our DFT code, 27 runs (168 atoms): 160 to 1,732 s each on 4 vCPUs (AMD EPYC, Intel Xeon).", "relaxations with a learned potential, and not DFT (168 atoms): 8 s on one shared H100.", "r²SCAN relaxation and single point, in our DFT code, 2 runs (168 atoms): 320 to 958 s each on 8 vCPUs (Intel Xeon).", "single points in HSE06, DD-PBE0, HISS, with the search for lower states, in our DFT code, 2 runs (168 atoms): 77 to 122 s each on one H100.", "HSE06 relaxation and single point, in our DFT code, 3 runs (168 atoms): 24 to 55 s each on one H100.", "r²SCAN force constants by finite differences, in our DFT code, 2 runs (168 atoms): 529 to 554 s each on 8 vCPUs (Intel Xeon).", "r²SCAN relaxation and single point, in our DFT code (168 atoms): 16 s on one H200.", "rough r²SCAN relaxations of a search, in our DFT code (168 atoms): 52 s on 8 vCPUs (AMD EPYC).", "single points in HSE06, DD-PBE0, HISS, with the search for lower states, in our DFT code (168 atoms): 43 s on one H200.", "HSE06 relaxation and single point, in our DFT code (168 atoms): 34 s on one H200.", "single points in r²SCAN, HSE06, DD-PBE0, HISS, with the search for lower states, in our DFT code (168 atoms): 123 s on one H200.", "single points in HSE06, with the search for lower states, in our DFT code (168 atoms): 40 s on one H200."]}